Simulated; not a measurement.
{"formula": "C16H12CoN8", "space_group": "P-1", "property": "effective masses", "method": {"name": "r²SCAN+rVV10 without spin–orbit coupling or phonons, as the bare bands' conductivity masses, averaged over each edge's carriers at 300 K", "program": "The DFT code and BoltzTraP2 26.3.1", "known_error": "We have no test on magnets or on bands as narrow as its electrons' and holes', whose masses depend strongly on the functional, and whose real carriers often hop as small polarons."}, "notes": ["A carrier's mass is the harmonic mean over directions.", "The distance to the next band is the least at one k-point, among the states within 0.1 eV of the edge.", "The moments are held in their order, which a real crystal may have lost at 300 K. Another order, even of nearly the same energy, can halve or double a heavy mass.", "Values are capped at 50 mₑ. A heavier mass is only rough, and the interpolation's noise can make it far too light.", "The remaining notes are on the crystal's structure and ground state.", "Without a U, the gap in r²SCAN+rVV10 of a compound with moments on an open d shell can be several times too narrow.", "r²SCAN+rVV10 can choose the wrong magnetic order, or give one to a crystal that really has none."], "caution": "Some of these results are doubtful; see the notes after them.", "structure": {"cell": {"a": 6.969, "b": 7.297, "c": 9.176, "alpha": 76.49, "beta": 69.9, "gamma": 62.5}, "sites": [["Co", "1a", 0, 0, 0], ["C", "2i", 0.0099, 0.4232, 0.4545], ["C", "2i", 0.0577, 0.1118, 0.2922], ["C", "2i", 0.1448, 0.7842, 0.6004], ["C", "2i", 0.1681, 0.6312, 0.522], ["C", "2i", 0.2083, 0.3231, 0.3407], ["C", "2i", 0.2321, 0.1719, 0.26], ["C", "2i", 0.283, 0.2707, 0.8738], ["C", "2i", 0.3217, 0.5516, 0.8991], ["N", "2i", 0.0846, 0.9493, 0.2175], ["N", "2i", 0.1943, 0.1622, 0.8906], ["N", "2i", 0.2647, 0.7139, 0.9392], ["N", "2i", 0.4034, 0.3731, 0.8464], ["H", "2i", 0.0115, 0.1257, 0.7137], ["H", "2i", 0.2477, 0.8416, 0.1907], ["H", "2i", 0.2832, 0.8279, 0.5751], ["H", "2i", 0.3277, 0.5581, 0.4378], ["H", "2i", 0.3508, 0.3603, 0.3137], ["H", "2i", 0.3901, 0.0972, 0.1747]], "relaxed_in": "r²SCAN+rVV10", "starting_structure": "a measured one from the Crystallography Open Database"}, "values": {"electron_mass_mₑ": "over 50", "electron_masses_by_direction_mₑ": {"at 9° from a": "over 50", "at 10° from the normal to the ac plane": "over 50", "normal to the ab plane": "over 50"}, "electron_mass_within_layers_mₑ": "over 50", "electron_density_of_states_mass_mₑ": 16, "effective_density_of_conduction_states_at_300_K_per_cm3": 1.6e+21, "distance_to_the_next_conduction_band_of_its_spin_eV": 1.05, "hole_mass_mₑ": 3.3, "hole_masses_by_direction_mₑ": {"at 13° from [011]": 1.6, "at 26° from [01−1]": 3.6, "normal to the bc plane": "over 50"}, "hole_mass_within_layers_mₑ": 2.2, "hole_density_of_states_mass_mₑ": 5.7, "effective_density_of_valence_states_at_300_K_per_cm3": 3.4e+20, "distance_to_the_next_valence_band_of_its_spin_eV": 0.09}, "ground_state": {"method": "r²SCAN+rVV10", "program": "dft", "energy_above_hull_meV_per_atom": 222, "magnetic_order": "antiferromagnetic"}, "notes_on_the_results": {"notes": ["Electrons: 84 mₑ at 9° from a, 340 at 10° from the normal to the ac plane and 34000 normal to the ab plane, with a harmonic mean of 200. Within the layers the mass runs from 160 mₑ at 12° from b to 2300 at 20° from the normal to the ab plane, with a harmonic mean of 290. Their density-of-states mass, with all bands and valleys, is 15.9 mₑ. At the edge's own wavevector, the next band of its spin lies 1.21 eV higher. Among the states within 0.1 eV of the edge, that vertical distance falls to about 1.05 eV.", "Holes: 1.57 mₑ at 13° from [011], 3.65 at 26° from [01−1] and 250 normal to the bc plane, with a harmonic mean of 3.28. Within the layers the mass runs from 1.57 mₑ at 13° from [011] to 3.65 at 26° from [01−1], with a harmonic mean of 2.19. Their density-of-states mass, with all bands and valleys, is 5.72 mₑ. At the edge's own wavevector, the next band of its spin lies 0.22 eV lower. Among the states within 0.1 eV of the edge, that vertical distance falls to about 0.09 eV.", "The gap of these bands, 1.44 eV, is well under HSE06's, 3.36, but HSE06 can overstate the gaps of such compounds, so either may be the nearer.", "The magnetic cell is twice as large as the crystal's primitive cell. That folds the bands, so the next band can be the same one, brought from another wavevector.", "The remaining notes are on the crystal's structure and ground state.", "Its volume ends 6% smaller than in the measured structure from which it began. The calculation leaves out thermal and zero-point expansion."]}, "run_times": {"this_property": ["r²SCAN+rVV10 single point with band energies, 6 runs (74 atoms, 60 k-points, spin-polarised): from 69 s (bands at 34 k-points) to 6.2 min (bands at 320 k-points) on 16 vCPUs (AMD EPYC), summing to 20 min.", "BoltzTraP2, band interpolation and Boltzmann transport (74 atoms, 10 bands, 600 irreducible k-points): 23 s on 4 vCPUs (Intel Xeon).", "Together these used 5.3 vCPU-hours."]}}